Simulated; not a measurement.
{"formula": "Cs2AsBr5", "space_group": "I4mm", "property": "spin–orbit splittings at the band edges", "method": {"name": "r²SCAN with spin–orbit coupling", "program": "dft", "known_error": "In our tests on 11 semiconductors with no atom heavier than tellurium, r²SCAN's split-off energies were typically 5% under the measured ones (in Carrier and Wei, arXiv:cond-mat/0403409), while its gaps are usually too narrow, and its spin splittings have had only one test against measurement (Sakano et al., arXiv:1205.3005)."}, "notes": ["The bands, and so the gap, were made self-consistent with spin–orbit coupling, with no atom moved.", "Coordinates of k are in the reciprocal axes of the conventional cell.", "The remaining notes are on the crystal's structure and ground state.", "The gap of a halide in r²SCAN+rVV10 is typically 25 to 35% too narrow, by our tests."], "structure": {"cell": {"a": 7.91, "c": 9.747}, "sites": [["Cs", "4b", 0, 0.5, 0], ["As", "2a", 0, 0, 0.2353], ["Br", "2a", 0, 0, 0.9925], ["Br", "8c", 0.2376, 0.2376, 0.25]], "relaxed_in": "r²SCAN+rVV10", "starting_structure": "a calculated one from the Open Quantum Materials Database"}, "values": {"r²SCAN_gap_without_the_coupling_eV": 2.79, "r²SCAN_gap_with_the_coupling_eV": 2.76, "valence_top_at": "near k = (0.52, 0.48, 0)", "conduction_bottom_at": "zone-boundary point k = (0.5, 0, 0.5)", "valence_spin_splitting_meV": 7, "valence_spin_splitting_coefficient_α_eV_Å": 0.14, "conduction_spin_splitting_meV": 0, "conduction_spin_splitting_coefficient_α_eV_Å": 0.12}, "ground_state": {"method": "r²SCAN+rVV10", "program": "dft", "energy_above_hull_meV_per_atom": 39, "magnetic_order": "none"}, "notes_on_the_results": {"notes": ["Without the coupling, neither edge is a threefold level that lies clear of the other bands, so no split-off energy is given.", "Spins at the valence edge: the band's two branches lie 6.7 meV apart. The edge lies 0.023 Å⁻¹ from the zone-boundary point k = (0.5, 0.5, 0), where time reversal makes them meet, and 2.5 meV higher than the band there. Near that point they part by 2αk, with a linear coefficient α of 0.14 eV Å along [1 −1 0], 0.12 along [1 1 0], and next to nothing at right angles to both. The spins turn the opposite way to k as k goes round the point, in Dresselhaus's pattern. Their component along any one axis makes up at most 59% of their squared length, with each direction of k weighted by its splitting squared. The points that are equivalent to it, or nearly, have other axes, and over them all the share is 50%. Rashba's pattern makes up 1% of the spins' squared length, with the same weights.", "Spins at the conduction edge: the band's two branches lie within 1 meV of each other. Near the zone-boundary point k = (0.5, 0, 0.5) they part by 2αk, with a linear coefficient α of 0.12 eV Å roughly along [1 0 3] and next to nothing across it. The spins keep mostly to one axis, along [0 1 0]. Their component along it makes up 99% of their squared length, with each direction of k weighted by its splitting squared. The points that are equivalent to it, or nearly, have other axes, and over them all the share is 50%. Rashba's pattern makes up 58% of the spins' squared length, with the same weights."]}, "run_times": {"this_property": ["r²SCAN single point, 2 runs (8 atoms): 9 s (3×3×3 k-mesh) and 12 s (5×5×5 k-mesh) on 4 vCPUs (AMD EPYC).", "r²SCAN single point with band energies, 2 runs (8 atoms, 3×3×3 k-mesh): 13 s (bands at 39 k-points) and 13 s (bands at 28 k-points) on 4 vCPUs (AMD EPYC).", "r²SCAN+SOC single point with band energies (8 atoms, 3×3×3 k-mesh, with a search for the band edges over many further k-points): 23 s on 16 vCPUs (AMD EPYC).", "Together these used 9.3 vCPU-minutes."]}}